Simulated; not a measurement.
{"material": "amorphous Hf₀.₉Ti₀.₁O₂ on monolayer MoS₂", "family": "amorphous insulators on monolayer channels", "design": {"channel": "MoS2", "host": "Hf", "guest": "Ti", "share": 0.1, "nitrogen": 0}, "what": "one periodic stack of amorphous Hf₀.₉Ti₀.₁O₂ and monolayer MoS₂, with two interfaces", "formula": "Hf33Mo12Ti4H8O78S24", "method": "A stack is periodic, with one perfect trigonal prismatic sheet of 12 formula units between the two faces of a film of the insulator. The film was melted and quenched alone by the learned potential PET-MAD, with every mass set to 25 u, and four hydrogens on each face, which extra anions balance (two H₂O in an oxide). Restraints kept it within 21 Å, the anions apart, and each hydrogen on an anion near its face. That potential, with D3's dispersion, laid the sheet on the film and set the stack's height. Then r²SCAN+rVV10 relaxed its atoms for up to about eight steps at Γ, and r²SCAN at one other k-point lined up the sheet and the film's middle by the potentials at their atoms. The insulator's edges are medians over 6 cells of the glass alone, which PET-MAD quenched and r²SCAN relaxed. They are from PBE0 with 1/ε∞ of exact exchange, in one snapshot of PET-MAD's zero-point and 300 K vibrations. The sheet is cut from the 2H crystal, as r²SCAN+rVV10 relaxes that. Its edges are the free sheet's in HSE06, each moved as spin–orbit coupling moves r²SCAN's. The code is our DFT code, but for the crystal, the spin–orbit shifts and the glass's ε∞, which are VASP's.", "check_against_measurements": {"summary": "This method failed its check, against 20 barriers for holes by photoemission on MoS₂ and WS₂ of one or more layers. A change of insulator was 1.31 eV off (root mean square), where 0.5 was allowed and predicting no change gives 1.28. The values were 1.0 eV off, and the worst, one each of TiO₂ and ZnO, 2.5 eV. Three changes of channel on silica were 0.95 eV off, against 0.57. Six conduction edges by internal photoemission were from 0.4 eV too low to 1.4 eV too high. These figures are from before hydrogen was tethered to the anions in the melt. The channel's gap, which the barrier for electrons subtracts, is unchecked, as are the density, the permittivity and the bonds.", "properties": {}}, "caveats": ["The barriers rest on the dipoles of the film's faces, which the potential and the assumed amount of hydrogen set, and the standard errors leave that out. The potential feels no long-range field, and nothing keeps a film unpolarised. So a stack's barriers are for the film's middle, between faces whose own can differ by 2 eV. An insulator that is grown on a sheet may meet it quite differently, and its screening of the sheet's gap isn't included.", "A stack has a gap if r²SCAN gives it over 0.3 eV at its one k-point. The others are averaged in, and the mean is unsound if they are the majority.", "By our own rule, a cell is partly crystallised if its cations' strongest Bragg peak is over half a perfect crystal's. Glassy ones have 0.15 to 0.4 of it, and some lie between.", "The hybrid's gaps of these glasses can miss those of real films by about 2 eV either way. Silica's is 9.9 eV against a measured 8.9 (Afanas'ev and Stesmans, 2000).", "The quick quench leaves defects in some films, such as molecules of water, or silicon with under four anions."], "against_photoemission": "This very pair wasn't compared. In the check's HfO₂ on multilayer MoS₂, the barrier for holes is 0.19 eV above the median of 2 series of measurements (whose values span 0.2 eV). This design may miss by another amount.", "this_stack": {"electron_barrier_ev": 1.813, "hole_barrier_ev": 1.922, "r2scan_gap_at_one_k_point_ev": 2.113}, "mean_of_all_stacks": {"electron_barrier_ev": 1.972, "hole_barrier_ev": 1.765, "percent_with_a_gap": 100.0}, "partly_crystallised": false, "strongest_bragg_peak_of_the_cations": 0.395, "closest_pair_across_without_hydrogen": {"atoms": "S–O", "angstrom": 2.75}, "hydrogens_on_no_anion": 0, "oxygens_with_two_or_more_hydrogens": 0, "quench_ps": 13.8, "structure_from_learned_potential": {"lattice_angstrom": [[11.0, 0.0, 0.0], [-5.5, 9.526, 0.0], [0.0, 0.0, 23.621]], "sites_fractional": [["Mo", 0.1774, 0.6729, 0.064], ["S", 0.847, 0.3415, 0.9968], ["S", 0.8463, 0.3405, 0.1286], ["Mo", 0.3448, 0.0065, 0.0634], ["S", 0.0127, 0.6737, 0.9976], ["S", 0.0111, 0.6739, 0.1293], ["Mo", 0.1781, 0.173, 0.0629], ["S", 0.8456, 0.8404, 0.9971], ["S", 0.8456, 0.8409, 0.1288], ["Mo", 0.346, 0.5089, 0.0629], ["S", 0.0126, 0.1741, 0.9969], ["S", 0.0125, 0.1744, 0.1286], ["Mo", 0.5131, 0.8412, 0.0636], ["S", 0.1792, 0.5084, 0.9974], ["S", 0.1787, 0.5066, 0.129], ["Mo", 0.5132, 0.34, 0.0628], ["S", 0.1786, 0.0064, 0.9972], ["S", 0.1777, 0.0064, 0.1289], ["Mo", 0.6791, 0.6741, 0.0631], ["S", 0.3462, 0.341, 0.9974], ["S", 0.3459, 0.3418, 0.1277], ["Mo", 0.8465, 0.0077, 0.0629], ["S", 0.5125, 0.6758, 0.9977], ["S", 0.5127, 0.6744, 0.1293], ["Mo", 0.6806, 0.1738, 0.0623], ["S", 0.3432, 0.8386, 0.9991], ["S", 0.3454, 0.8408, 0.1294], ["Mo", 0.8467, 0.5073, 0.0632], ["S", 0.5118, 0.1725, 0.997], ["S", 0.5143, 0.1736, 0.1282], ["Mo", 0.0117, 0.8397, 0.063], ["S", 0.6805, 0.5071, 0.9979], ["S", 0.6792, 0.507, 0.1287], ["Mo", 0.0127, 0.3406, 0.0628], ["S", 0.6803, 0.0066, 0.9973], ["S", 0.6813, 0.0092, 0.1287], ["O", 0.8101, 0.7108, 0.6246], ["O", 0.4768, 0.6204, 0.6498], ["O", 0.2208, 0.7763, 0.6088], ["Hf", 0.2216, 0.6319, 0.7652], ["O", 0.1937, 0.4654, 0.707], ["Hf", 0.3297, 0.044, 0.2901], ["Hf", 0.6474, 0.6028, 0.6728], ["Hf", 0.6183, 0.0412, 0.5486], ["O", 0.4214, 0.9823, 0.7895], ["O", 0.6674, 0.9596, 0.4756], ["O", 0.7704, 0.1618, 0.842], ["O", 0.4955, 0.9161, 0.8936], ["O", 0.5472, 0.8827, 0.2434], ["O", 0.9466, 0.2041, 0.7166], ["O", 0.3892, 0.6468, 0.3311], ["O", 0.8269, 0.2339, 0.6233], ["Hf", 0.8699, 0.8492, 0.777], ["O", 0.0378, 0.9136, 0.8399], ["O", 0.5514, 0.5537, 0.8867], ["O", 0.8171, 0.6652, 0.8164], ["O", 0.6848, 0.361, 0.8131], ["Hf", 0.9539, 0.2008, 0.5544], ["O", 0.6046, 0.2283, 0.5689], ["Hf", 0.9328, 0.2878, 0.7943], ["O", 0.2575, 0.9468, 0.7044], ["O", 0.4457, 0.4381, 0.7718], ["O", 0.7, 0.7395, 0.2931], ["O", 0.0638, 0.6096, 0.7014], ["O", 0.4394, 0.9825, 0.4984], ["O", 0.0911, 0.9385, 0.3], ["Hf", 0.02, 0.7284, 0.6435], ["Hf", 0.5868, 0.822, 0.3144], ["O", 0.8687, 0.505, 0.4583], ["O", 0.1525, 0.7549, 0.7988], ["O", 0.7893, 0.9987, 0.5883], ["Hf", 0.4247, 0.5277, 0.3918], ["Hf", 0.8063, 0.4006, 0.543], ["Hf", 0.4299, 0.0826, 0.4225], ["O", 0.1326, 0.2916, 0.4902], ["Hf", 0.7452, 0.5961, 0.4592], ["O", 0.7139, 0.4929, 0.721], ["O", 0.9073, 0.5182, 0.6159], ["O", 0.6334, 0.0212, 0.7392], ["O", 0.3872, 0.6599, 0.8108], ["O", 0.5445, 0.9739, 0.6353], ["Ti", 0.7055, 0.186, 0.3596], ["O", 0.027, 0.4949, 0.8099], ["O", 0.5847, 0.7556, 0.4033], ["O", 0.6385, 0.1896, 0.4269], ["O", 0.4955, 0.813, 0.5509], ["O", 0.2863, 0.8499, 0.2734], ["O", 0.9525, 0.7573, 0.7235], ["O", 0.7211, 0.0018, 0.3555], ["O", 0.3928, 0.222, 0.4615], ["O", 0.8608, 0.3697, 0.7303], ["Hf", 0.2129, 0.9555, 0.7848], ["Hf", 0.7869, 0.9199, 0.4233], ["O", 0.5848, 0.503, 0.4078], ["O", 0.1022, 0.2856, 0.822], ["O", 0.2458, 0.345, 0.3763], ["O", 0.3606, 0.1885, 0.2377], ["Ti", 0.0764, 0.2713, 0.4085], ["Hf", 0.7564, 0.0591, 0.6733], ["O", 0.7935, 0.2062, 0.515], ["O", 0.0134, 0.0549, 0.5304], ["O", 0.6655, 0.71, 0.7408], ["Hf", 0.5425, 0.3213, 0.7519], ["O", 0.084, 0.7259, 0.3817], ["Ti", 0.0456, 0.088, 0.6806], ["Hf", 0.9893, 0.4045, 0.6656], ["Hf", 0.8824, 0.868, 0.5666], ["O", 0.6942, 0.4974, 0.5321], ["Hf", 0.9008, 0.5707, 0.7696], ["Hf", 0.4502, 0.2217, 0.6124], ["O", 0.3885, 0.863, 0.3966], ["O", 0.2739, 0.0592, 0.3681], ["O", 0.0805, 0.2605, 0.6239], ["O", 0.3481, 0.1761, 0.7985], ["Hf", 0.6094, 0.978, 0.8252], ["Hf", 0.9558, 0.4769, 0.38], ["O", 0.7032, 0.8589, 0.8251], ["O", 0.1107, 0.4684, 0.4263], ["O", 0.5147, 0.1048, 0.3319], ["O", 0.8483, 0.9509, 0.6997], ["Hf", 0.3885, 0.7387, 0.6222], ["O", 0.2416, 0.2382, 0.693], ["Ti", 0.438, 0.9738, 0.7112], ["O", 0.2442, 0.7125, 0.4938], ["O", 0.0085, 0.4146, 0.548], ["Hf", 0.1882, 0.5112, 0.5055], ["O", 0.7743, 0.3659, 0.3388], ["Hf", 0.5528, 0.6379, 0.8146], ["O", 0.0844, 0.5372, 0.3152], ["Hf", 0.2423, 0.7181, 0.3352], ["O", 0.7724, 0.7827, 0.4965], ["O", 0.8587, 0.7805, 0.3987], ["O", 0.0807, 0.0458, 0.7557], ["O", 0.5042, 0.1752, 0.6906], ["O", 0.3843, 0.5806, 0.4666], ["O", 0.1733, 0.9602, 0.4665], ["O", 0.4935, 0.3966, 0.6597], ["Hf", 0.2397, 0.2696, 0.7768], ["Hf", 0.0698, 0.9012, 0.3879], ["Hf", 0.2176, 0.8626, 0.5313], ["O", 0.3344, 0.3079, 0.5738], ["O", 0.3669, 0.7762, 0.7065], ["O", 0.0444, 0.9606, 0.6351], ["Hf", 0.3038, 0.4133, 0.6414], ["O", 0.9149, 0.2637, 0.3801], ["Hf", 0.4621, 0.8007, 0.463], ["O", 0.293, 0.0592, 0.5696], ["O", 0.2635, 0.5407, 0.5888], ["O", 0.9993, 0.0671, 0.4097], ["Hf", 0.2316, 0.164, 0.5103], ["O", 0.0156, 0.7842, 0.555], ["H", 0.463, 0.8736, 0.2271], ["H", 0.7492, 0.7161, 0.321], ["H", 0.3668, 0.2609, 0.2133], ["H", 0.0243, 0.8792, 0.2719], ["H", 0.6798, 0.3015, 0.844], ["H", 0.0103, 0.8391, 0.8672], ["H", 0.3971, 0.8492, 0.8962], ["H", 0.6258, 0.5411, 0.9014]]}, "structure_after_r2scan": {"lattice_angstrom": [[11.0, 0.0, 0.0], [-5.5, 9.526, 0.0], [0.0, 0.0, 23.621]], "sites_fractional": [["Mo", 0.1818, 0.6705, 0.0445], ["S", 0.8499, 0.3391, 0.9773], ["S", 0.8497, 0.3365, 0.1096], ["Mo", 0.3492, 0.0046, 0.0437], ["S", 0.0159, 0.6702, 0.9776], ["S", 0.0156, 0.6718, 0.1103], ["Mo", 0.1823, 0.1709, 0.0431], ["S", 0.8486, 0.8371, 0.9769], ["S", 0.8489, 0.8378, 0.1093], ["Mo", 0.3496, 0.5049, 0.0432], ["S", 0.0159, 0.171, 0.9766], ["S", 0.0159, 0.1708, 0.1093], ["Mo", 0.5158, 0.8379, 0.0437], ["S", 0.1828, 0.5053, 0.9772], ["S", 0.1825, 0.5032, 0.1097], ["Mo", 0.5161, 0.3372, 0.0432], ["S", 0.183, 0.0042, 0.977], ["S", 0.1816, 0.0042, 0.1094], ["Mo", 0.6822, 0.6709, 0.0434], ["S", 0.3493, 0.3376, 0.9771], ["S", 0.3493, 0.3376, 0.1091], ["Mo", 0.8497, 0.0046, 0.0431], ["S", 0.5158, 0.6726, 0.9771], ["S", 0.5159, 0.6712, 0.1096], ["Mo", 0.6831, 0.1713, 0.0429], ["S", 0.3465, 0.8361, 0.9791], ["S", 0.3497, 0.8384, 0.1103], ["Mo", 0.8501, 0.5043, 0.0444], ["S", 0.5158, 0.1706, 0.9766], ["S", 0.5172, 0.1711, 0.1092], ["Mo", 0.0155, 0.8374, 0.0433], ["S", 0.6855, 0.5041, 0.9789], ["S", 0.6819, 0.5041, 0.1099], ["Mo", 0.0163, 0.3375, 0.0431], ["S", 0.6828, 0.0038, 0.9772], ["S", 0.6834, 0.0052, 0.1093], ["O", 0.8017, 0.7089, 0.635], ["O", 0.468, 0.6235, 0.6605], ["O", 0.2185, 0.7807, 0.6183], ["Hf", 0.2247, 0.6503, 0.7757], ["O", 0.1955, 0.4654, 0.719], ["Hf", 0.3246, 0.0355, 0.2951], ["Hf", 0.6355, 0.5935, 0.6831], ["Hf", 0.6148, 0.0412, 0.556], ["O", 0.465, 0.0782, 0.7919], ["O", 0.6639, 0.9581, 0.4842], ["O", 0.7864, 0.184, 0.8494], ["O", 0.4703, 0.8849, 0.8738], ["O", 0.5505, 0.8809, 0.2504], ["O", 0.949, 0.2084, 0.7255], ["O", 0.387, 0.6457, 0.3397], ["O", 0.8255, 0.2405, 0.6312], ["Hf", 0.8716, 0.8487, 0.7801], ["O", 0.0352, 0.8874, 0.8428], ["O", 0.5482, 0.5006, 0.8775], ["O", 0.7869, 0.6543, 0.8198], ["O", 0.6897, 0.3745, 0.8266], ["Hf", 0.953, 0.2038, 0.5616], ["O", 0.6009, 0.2265, 0.5725], ["Hf", 0.9512, 0.3075, 0.8035], ["O", 0.259, 0.9535, 0.7195], ["O", 0.4889, 0.4629, 0.7633], ["O", 0.6896, 0.7298, 0.3035], ["O", 0.0705, 0.6132, 0.7114], ["O", 0.4357, 0.9813, 0.5048], ["O", 0.0867, 0.9344, 0.3052], ["Hf", 0.0135, 0.7209, 0.6511], ["Hf", 0.5844, 0.822, 0.3231], ["O", 0.8654, 0.5046, 0.4654], ["O", 0.2442, 0.8151, 0.8184], ["O", 0.7847, 0.0024, 0.5975], ["Hf", 0.4269, 0.5294, 0.4], ["Hf", 0.8035, 0.3981, 0.5505], ["Hf", 0.4254, 0.0786, 0.4285], ["O", 0.1252, 0.2915, 0.4955], ["Hf", 0.7453, 0.5985, 0.4692], ["O", 0.7009, 0.4697, 0.7229], ["O", 0.9107, 0.5189, 0.6241], ["O", 0.6302, 0.0117, 0.7479], ["O", 0.36, 0.5852, 0.8102], ["O", 0.5421, 0.9797, 0.6443], ["Ti", 0.7003, 0.1833, 0.3658], ["O", 0.0271, 0.5178, 0.8176], ["O", 0.5823, 0.7561, 0.412], ["O", 0.6343, 0.1855, 0.4335], ["O", 0.4903, 0.815, 0.56], ["O", 0.2834, 0.8427, 0.2818], ["O", 0.9395, 0.7404, 0.7308], ["O", 0.7198, 0.0, 0.3644], ["O", 0.3835, 0.2154, 0.4662], ["O", 0.8605, 0.367, 0.7395], ["Hf", 0.2304, 0.9928, 0.7977], ["Hf", 0.7862, 0.9201, 0.4331], ["O", 0.5853, 0.5043, 0.4178], ["O", 0.1142, 0.2975, 0.8283], ["O", 0.246, 0.3485, 0.3839], ["O", 0.3555, 0.1643, 0.2347], ["Ti", 0.0744, 0.2741, 0.4144], ["Hf", 0.7575, 0.0652, 0.681], ["O", 0.7914, 0.2044, 0.5221], ["O", 0.0017, 0.0517, 0.5361], ["O", 0.6665, 0.7248, 0.7456], ["Hf", 0.5336, 0.296, 0.7658], ["O", 0.0791, 0.7225, 0.3888], ["Ti", 0.051, 0.0965, 0.6945], ["Hf", 0.9925, 0.406, 0.6739], ["Hf", 0.8766, 0.87, 0.5788], ["O", 0.6939, 0.4979, 0.5412], ["Hf", 0.8711, 0.5532, 0.7751], ["Hf", 0.4466, 0.2276, 0.6128], ["O", 0.3851, 0.8598, 0.4038], ["O", 0.2689, 0.053, 0.3734], ["O", 0.0785, 0.279, 0.6306], ["O", 0.335, 0.2141, 0.802], ["Hf", 0.6383, 0.9929, 0.8307], ["Hf", 0.9493, 0.4749, 0.3862], ["O", 0.7144, 0.8632, 0.8347], ["O", 0.1112, 0.4741, 0.431], ["O", 0.5109, 0.1018, 0.3375], ["O", 0.8477, 0.9576, 0.7072], ["Hf", 0.388, 0.7444, 0.6328], ["O", 0.2427, 0.2573, 0.7024], ["Ti", 0.4416, 0.9903, 0.7188], ["O", 0.2395, 0.7134, 0.501], ["O", 0.004, 0.4165, 0.5515], ["Hf", 0.1846, 0.5134, 0.5112], ["O", 0.7674, 0.363, 0.3454], ["Hf", 0.5692, 0.6383, 0.8203], ["O", 0.0757, 0.5342, 0.3207], ["Hf", 0.2374, 0.7103, 0.3431], ["O", 0.7723, 0.7847, 0.5063], ["O", 0.8551, 0.7805, 0.407], ["O", 0.0724, 0.0267, 0.7611], ["O", 0.4965, 0.1831, 0.6907], ["O", 0.3814, 0.5806, 0.4741], ["O", 0.1644, 0.9511, 0.4724], ["O", 0.4912, 0.4096, 0.6476], ["Hf", 0.2748, 0.363, 0.7779], ["Hf", 0.0652, 0.8965, 0.3936], ["Hf", 0.212, 0.8618, 0.54], ["O", 0.3102, 0.2974, 0.5754], ["O", 0.3708, 0.7898, 0.7178], ["O", 0.0419, 0.9747, 0.6426], ["Hf", 0.3027, 0.4161, 0.6412], ["O", 0.9118, 0.2651, 0.3864], ["Hf", 0.4588, 0.8007, 0.4714], ["O", 0.2875, 0.0593, 0.5733], ["O", 0.2596, 0.5495, 0.5953], ["O", 0.9989, 0.0697, 0.4177], ["Hf", 0.2167, 0.155, 0.5125], ["O", 0.0115, 0.7866, 0.5655], ["H", 0.4708, 0.8706, 0.2298], ["H", 0.7417, 0.7088, 0.331], ["H", 0.3583, 0.2233, 0.2044], ["H", 0.0187, 0.876, 0.2773], ["H", 0.7131, 0.3072, 0.8433], ["H", 0.0093, 0.8129, 0.87], ["H", 0.3741, 0.8548, 0.86], ["H", 0.6227, 0.4771, 0.8772]]}, "definitions": "The barrier for holes is the channel's valence edge less the insulator's, and that for electrons is the insulator's conduction edge less the channel's. By our own rule, the glass's valence edge passes over one filled level for every 20 anions, which in oxides usually puts it 0.2 to 0.7 eV under the highest, and with nitrogen can put it further. Its conduction edge passes over up to as many empty levels that are spread over fewer than ten atoms.", "run_times": ["r²SCAN and HSE06 on the channel in our DFT code, 2 runs (3 to 12 atoms): 8 to 30 s each on 16 vCPUs (AMD EPYC, Intel Xeon).", "melt, quench and vibrations of the glass with PET-MAD, 6 runs (99 atoms): 1,401 to 1,451 s each on 4 vCPUs (AMD EPYC).", "r²SCAN relaxation of the glass in our DFT code, 6 runs (99 atoms): 182 to 562 s each on 16 vCPUs (AMD EPYC).", "levels of the glass in our DFT code, once with HSE06 and twice with dielectric-dependent PBE0, 6 runs (99 atoms): 435 to 839 s each on 16 vCPUs (AMD EPYC, Intel Xeon).", "melt and quench of the film with PET-MAD, 16 runs (123 atoms): 1,902 to 2,553 s each on 4 vCPUs (AMD EPYC).", "relaxation of the sheet on the film with PET-MAD and D3, 16 runs (159 atoms): 427 to 635 s each on 4 vCPUs (AMD EPYC).", "r²SCAN+rVV10 relaxation of the stack in our DFT code, 16 runs (159 atoms): 98 to 175 s each on 16 vCPUs (AMD EPYC, Intel Xeon)."]}